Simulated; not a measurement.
{"formula": "AgMg3Cl8", "space_group": "C2/m", "property": "electric field gradients and quadrupole couplings", "method": {"name": "r²SCAN+rVV10", "program": "dft", "known_error": "In our tests on 74 crystals, none a known magnet or with a U, 83 quadrupole couplings lay typically 10% from the measured ones, but small ones can be far off, and in four salts with nearly degenerate d orbitals Fe's Mössbauer splittings were mostly 1.6 to 3 times too large."}, "notes": ["The gradients are for atoms at rest. Vzz is the tensor's principal value of largest size. A coupling is the size of eQVzz/h, for the isotope's tabulated quadrupole moment Q (Stone, IAEA, INDC(NDS)-0833, 2021). A site's number counts its element's sites in the structure's order.", "The gradients are those of the magnetic state, whose order, uneven filling of the orbitals or slight distortion can give a site a gradient or an asymmetry that the structure's symmetry forbids. Where it makes a site's atoms differ, the largest is given. An NQR line leaves out the hyperfine field of that order, which would split it.", "The remaining notes are on the crystal's structure and ground state.", "Without a U, the gap in r²SCAN+rVV10 of a compound with moments on an open d shell can be several times too narrow.", "r²SCAN+rVV10 can choose the wrong magnetic order, or give one to a crystal that really has none."], "caution": "The crystal's structure or ground state is in some doubt; see the notes after the results.", "structure": {"cell": {"a": 12.928, "b": 7.194, "c": 7.126, "beta": 125.44}, "sites": [["Ag", "2a", 0, 0, 0], ["Mg", "2b", 0, 0.5, 0], ["Mg", "4e", 0.25, 0.25, 0], ["Cl", "4i", 0.2662, 0, 0.2484], ["Cl", "4i", 0.261, 0, 0.7645], ["Cl", "8j", 0.0074, 0.2482, 0.7649]], "relaxed_in": "r²SCAN+rVV10", "starting_structure": "a calculated one from the Alexandria database"}, "values": {"sites": {"Ag": {"Vzz_1e21_V_per_m2": -11.8, "asymmetry": 0.06}, "Mg1": {"Vzz_1e21_V_per_m2": 0.3, "asymmetry": 0.36, "isotope": "25Mg", "quadrupole_coupling_size_MHz": 1.43, "highest_NQR_line_MHz": 0.42}, "Mg2": {"Vzz_1e21_V_per_m2": -1.04, "asymmetry": 0.7, "isotope": "25Mg", "quadrupole_coupling_size_MHz": 5.0, "highest_NQR_line_MHz": 1.39}, "Cl1": {"Vzz_1e21_V_per_m2": 2.48, "asymmetry": 0.51, "Vzz_axis": "along b", "isotope": "35Cl", "quadrupole_coupling_size_MHz": 4.91, "highest_NQR_line_MHz": 2.56}, "Cl2": {"Vzz_1e21_V_per_m2": -2.88, "asymmetry": 0.5, "Vzz_axis": "at 55° to its shortest bond (to Mg)", "isotope": "35Cl", "quadrupole_coupling_size_MHz": 5.7, "highest_NQR_line_MHz": 2.96}, "Cl3": {"Vzz_1e21_V_per_m2": 9.28, "asymmetry": 0.36, "Vzz_axis": "towards a neighbouring Ag", "isotope": "35Cl", "quadrupole_coupling_size_MHz": 18.3, "highest_NQR_line_MHz": 9.36}}}, "ground_state": {"method": "r²SCAN+rVV10", "program": "dft", "energy_above_hull_meV_per_atom": 18, "magnetic_order": "antiferromagnetic"}, "notes_on_the_results": {"notes": ["By Löwdin's projections, Cl1's p orbital along the axis of Vzz holds 1.89 electrons, and the two across it 1.92 each on average; Cl2's p orbital along the axis of Vzz holds 1.93 electrons, and the two across it 1.90 each on average; Cl3's p orbital along the axis of Vzz holds 1.75 electrons, and the two across it 1.92 each on average. These counts move charge from anions to cations, so they compare only between sites with like neighbours, and to about 0.03 electron. In our tests an imbalance of under 0.2 electron followed the gradient poorly.", "The remaining notes are on the crystal's structure and ground state.", "Against the structure on which the magnetic orders were first compared, the lowest one's relaxation strains the crystal by up to 2.2% and shifts atoms by up to 0.12 Å."]}, "run_times": {"this_property": ["r²SCAN+rVV10 single point with electric field gradients (24 atoms, 192 k-points, spin-polarised): 1.9 min on 16 vCPUs (Intel Xeon).", "r²SCAN+rVV10 single point (24 atoms, 192 k-points, spin-polarised): 46 s on 16 vCPUs (AMD EPYC).", "Together these used 43 vCPU-minutes."]}}